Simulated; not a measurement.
{"formula": "Ca6SnO8", "space_group": "Fm-3m", "property": "vacancy", "of": {"defect": "Ca vacancy", "charge": 0}, "method": {"name": "r²SCAN supercell, relaxed in a fixed cell", "program": "dft", "known_error": "In 25 pure metals the vacancy's energy was 0.3 eV from the measured one on average and up to 1.1 eV off, and five vacancies other than O's in compounds with a gap were 0.2 to 1.1 eV too low; no alloy or metallic compound was checked, and of magnetic compounds only two oxides, whose O vacancies were 0.3 and 0.9 eV too high."}, "notes": ["It is in a supercell of 90 atoms that repeats every 11.7 Å.", "In the compound the chemical potential of Ca is at most its element's, and wherever it is lower, the vacancy costs less by as much.", "Only the neutral defect was calculated, though in a crystal with a gap a charged one may cost less.", "The values leave out spin–orbit coupling.", "The remaining notes are on the crystal's structure and ground state.", "The gap in r²SCAN is typically 20 to 30% too narrow, by our tests."], "caution": "Some of these results are doubtful; see the notes after them.", "values": {"formation_energy_with_its_atom_put_in_its_element_eV": 9.6, "the_same_with_no_atom_moved_eV": 10.38, "element_as": "fcc Ca (space group Fm-3m)", "change_of_net_moment_muB": 2.0}, "structure": {"cell": {"a": 9.521}, "sites": [["Ca", "24d", 0, 0.25, 0.25], ["Sn", "4a", 0, 0, 0], ["O", "8c", 0.25, 0.25, 0.25], ["O", "24e", 0.2208, 0, 0]], "relaxed_in": "r²SCAN", "starting_structure": "a calculated one, made by putting other elements into a structure from the Materials Project or the Crystallography Open Database and relaxing it with the learned potential PET-OMat"}, "ground_state": {"method": "r²SCAN", "program": "dft", "energy_above_hull_meV_per_atom": 14, "magnetic_order": "none"}, "notes_on_the_results": {"notes": ["Relaxing moves the nearest atoms: 6 O by 0.17 Å outwards.", "The crystal's gap in r²SCAN is 3.89 eV, and the vacancy leaves 2.0 empty states about 0.1 eV above the valence band.", "Many real oxides, nitrides and halides trap a hole on one or two anions beside a cation's vacancy, and a functional without exact exchange tends to spread it. So such a vacancy's empty levels may lie much deeper in the gap, and nothing here shows that it is a shallow acceptor.", "A learned potential (PET-OMat) gave DFT its first guess, and found no other low minimum by pushing the atoms around this vacancy. Three further starting structures for DFT had a new bond between two of the vacancy's anions. Those gave no clearly lower form. Also relaxed: the same site from a starting structure with bonded anions, 0.41 eV higher (its largest move is O's 2.38 Å, its shortest new contact is O–O at 1.48 Å and its highest filled level lies about 0.5 eV above the valence band); the same site from a starting structure with bonded anions, 0.56 eV higher (its largest move is O's 0.76 Å and its shortest new contact is O–O at 1.55 Å); the same site from a starting structure with bonded anions, 1.23 eV higher (its largest move is O's 1.22 Å, its shortest new contact is O–O at 1.53 Å and its highest filled level lies about 1.5 eV above the valence band)."]}, "run_times": {"this_property": ["The learned potential PET-OMat, relaxations of a supercell with a vacancy (89 atoms, 1 defect position): 49 s on 16 vCPUs (AMD EPYC).", "r²SCAN relaxation in a fixed cell, 6 runs (5 k-points): from 20 s (89 atoms, 4 steps) to 51 s (89 atoms, 9 steps) on 16 vCPUs (AMD EPYC), summing to 3.9 min.", "r²SCAN single point, 12 runs (89 atoms, spin-polarised): from 24 s (5 k-points) to 65 s (18 k-points) on 16 vCPUs (AMD EPYC), summing to 7.6 min.", "r²SCAN single point, 2 runs (15 atoms): 8 s (30 k-points) and 13 s (108 k-points) on 4 vCPUs (AMD EPYC).", "Together these used 3.3 vCPU-hours.", "Its runs, timed or not, include those on the perfect crystal, but not any shared ones behind its element's energy."]}}